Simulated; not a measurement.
{"formula": "VFeSi2", "space_group": "Immm", "property": "orbital make-up of the electronic states", "method": {"name": "r²SCAN, with Löwdin's projections of the states", "program": "our DFT code", "known_error": "In our tests on 61 crystals, our DFT code and VASP agreed within 0.05 eV on a centre and 1 point on a share nine times in ten, but another choice of orbitals often changes a share by 10 to 60% of itself, and typically moves a centre by 0.1 eV, or by 0.3 for an early metal's d and 0.7 for a metal's p."}, "notes": ["Our DFT code projects the states on free atoms' orbitals, made orthogonal by Löwdin's method, and our own script averages over energy, so counts and shares are approximate.", "A shell's centre is the mean energy of the middle 80% of its filled states, over all its element's atoms, and its marks are the means around their 10% and 90% points. Its count includes its share of the bonds, so a formally empty shell has one too.", "Energies are from the Fermi level, and states are counted down to −12 eV, or −17 for V 3d and Si 3p. A shell may have gaps between its marks, so its centre is a mean and needn't be a level. Weight in a distant band can pull a mark far out, and the centre too.", "Densities of states are of both spins, and are converged to about 5%, except beside narrow peaks and in dips. Those at the Fermi level are averaged over about 0.1 eV, so beside a steep edge they take in its tail.", "The rest of the states lies in shells that aren't named, such as most elements' outer s, or in no orbital, as between the atoms. Most metals' empty p shells aren't projected on, so their neighbours' counts and shares take in part of that weight.", "The remaining notes are on the crystal's structure and ground state.", "r²SCAN puts the magnetic metals Cr, Fe and Co too low in energy beside many of their compounds, so one that has been made can seem unstable, most of all where that element is among its competing phases.", "r²SCAN can give a metal moments that are too large, or that the real one lacks, and can choose the wrong order."], "caution": "The crystal's structure or ground state is in some doubt; see the notes after the results.", "structure": {"cell": {"a": 4.839, "b": 7.489, "c": 15.959}, "sites": [["V", "4i", 0, 0, 0.1398], ["V", "8l", 0, 0.2611, 0.4098], ["Fe", "4g", 0, 0.2483, 0], ["Fe", "8k", 0.25, 0.25, 0.25], ["Si", "4e", 0.2603, 0, 0], ["Si", "4f", 0.2599, 0.5, 0], ["Si", "4i", 0, 0, 0.3029], ["Si", "4j", 0.5, 0, 0.203], ["Si", "8l", 0, 0.3448, 0.1336]], "relaxed_in": "r²SCAN", "starting_structure": "a calculated one from the Alexandria database"}, "values": {"filled_shells": {"V 3d": {"electrons_per_atom": 4.1, "centre_eV": -2.15, "lower_mark_eV": -5.4, "upper_mark_eV": -0.4}, "Fe 3d": {"electrons_per_atom": 7.1, "centre_eV": -2.62, "lower_mark_eV": -5.1, "upper_mark_eV": -0.8}, "Si 3p": {"electrons_per_atom": 2.9, "centre_eV": -4.72, "lower_mark_eV": -9.5, "upper_mark_eV": -1.8}}, "states_at_the_fermi_level_per_eV_per_atom": 0.45, "mean_states_per_eV_per_atom_in_ranges_from_the_fermi_level": {"−1.5 to 0 eV": 0.64, "−0.3 to 0 eV": 0.49, "0 to 0.3 eV": 0.54, "0 to 1.5 eV": 0.77}, "shares_at_the_fermi_level_percent": {"V 3d": 49, "Fe 3d": 36, "Si 3p": 10, "the rest": 5}, "states_at_the_fermi_level_per_eV_per_atom_of_its_element": {"V 3d": 0.87, "Fe 3d": 0.64, "Si 3p": 0.089}}, "ground_state": {"method": "r²SCAN", "program": "our DFT code", "energy_above_hull_meV_per_atom": 35, "magnetic_order": "antiferromagnetic", "kind_of_order_is_decided_in_this_method": false}, "notes_on_the_results": {"notes": ["Within 1.5 eV of the Fermi level the density of states, per eV and atom and averaged over about 0.1 eV, is highest (0.96) at +0.70 eV. Within 1.5 eV of the Fermi level it is lowest (0.45) at the Fermi level.", "The remaining notes are on the crystal's structure and ground state.", "The magnetic order is undecided, since the lowest states are too close to rank with confidence.", "In its magnetic order, a distortion strains the crystal by up to 0.2% and shifts atoms by up to 0.01 Å, which is averaged out in the structure that is given."]}, "run_times": {"this_property": ["Our DFT code, r²SCAN single point with density of states (48 atoms, 120 k-points, 630-point k-mesh for the density of states, spin-polarised): 8.8 min on 16 vCPUs (AMD EPYC)."]}}